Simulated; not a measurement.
{"formula": "AlTaO4", "space_group": "I4_1md", "property": "lattice thermal conductivity", "of": {"temperature_K": 600}, "method": {"name": "the phonons' Boltzmann equation with three-phonon, four-phonon and isotope scattering, and wave-like tunnelling between branches, on forces from r²SCAN", "program": "The DFT code, phono3py 4.13 and FourPhonon 1.3, with our own scripts for the force constants", "known_error": "In our test of r²SCAN near 300 K on 7 crystals with such strongly damped phonons, it was typically a factor of 1.4 from the measured value, and mostly too low."}, "notes": ["The crystal is taken as perfectly ordered, and any mixing of its elements on one kind of site, as in a solid solution, would usually lower the conductivity, and greatly if their masses differ widely.", "The conductivity is a mean over directions, for the perfect lattice as it is at 0 K, whether or not that survives to this temperature.", "The force constants were fitted to the forces in 118 randomly displaced supercells, with Born charges found by perturbation theory with r²SCAN.", "The strongest bonds set the cubic forces' share, which says little of a loosely held atom.", "The carriers' medians are weighted by the heat that each mode carries, and that of the free path needn't be the product of the other two. These medians follow whichever modes still carry the heat, so more scattering can raise them.", "Branches are counted from the lowest at each wavevector.", "The phonons' mesh has 686 wavevectors, and a listed mode's share of the heat is that of all its equivalent wavevectors together. The modes nearest Γ also stand for the longer waves that the mesh misses, so their shares, and those of the lowest frequencies, depend on the mesh.", "Tunnelling between branches is in the conductivity, and is left out of the shares of the heat and of the medians.", "An element's sites are numbered in the order in which the structure lists them.", "Wavevectors q are in the reciprocal axes of the conventional cell.", "The values leave out spin–orbit coupling.", "The remaining notes are on the crystal's structure and ground state.", "In a wide-gap oxide of Ti, V, Nb, Ta, Mo or W, the gap in r²SCAN is typically 0 to 15% below the measured edge of absorption, by our tests."], "caution": "Some of these results are doubtful; see the notes after them.", "structure": {"cell": {"a": 6.468, "c": 5.914}, "sites": [["Al", "4a", 0, 0, 0], ["Ta", "4a", 0, 0, 0.4895], ["O", "8b", 0, 0.1941, 0.7623], ["O", "8b", 0, 0.1997, 0.2486]], "relaxed_in": "r²SCAN", "starting_structure": "a calculated one from the Alexandria database"}, "values": {"conductivity_W_per_m_K": 5.0, "conductivity_by_axis_W_per_m_K": {"a": 5.0, "b": 5.0, "c": 4.8}, "isotopically_pure_conductivity_W_per_m_K": 5.0, "conductivity_in_100_nm_grains_W_per_m_K": 3.8, "conductivity_by_axis_within_one_100_nm_grain_W_per_m_K": {"a": 3.8, "b": 3.8, "c": 3.9}, "frequency_below_which_heat_is_carried_in_100_nm_grains_cm-1": {"50%": 96, "90%": 312}, "percent_of_heat_by_the_lowest_three_branches_in_100_nm_grains": 60, "lattice_thermal_diffusivity_mm2_per_s": 1.4, "isochoric_heat_capacity_MJ_per_m3_K": 3.64, "heat_carriers": {"median_free_path_nm": 12, "median_speed_km_per_s": 3.0, "median_lifetime_ps": 3.8, "percent_of_heat_capacity_that_carries_half_the_heat": 0.77}, "frequency_below_which_heat_is_carried_cm-1": {"50%": 77, "90%": 269}, "percent_of_heat_by_frequency_cm-1": {"0 to 50": 26, "50 to 100": 40, "100 to 150": 10, "150 to 200": 9, "200 to 250": 5, "250 to 300": 4, "300 to 350": 2, "350 to 400": 1, "over 400": 5}, "percent_of_heat_by_branch": {"1": 32, "2": 20, "3": 18, "4": 2, "5": 7, "6": 4, "7 to 36": 17}, "modes_that_carry_the_most_heat": [{"branch": 1, "at": "q = (1/7, 0, 0)", "equivalent_wavevectors": 4, "frequency_cm-1": 21, "speed_km_per_s": 2.8, "lifetime_ps": 170, "percent_of_heat": 10.6}, {"branch": 2, "at": "q = (1/7, 0, 0)", "equivalent_wavevectors": 4, "frequency_cm-1": 31, "speed_km_per_s": 4.1, "lifetime_ps": 37, "percent_of_heat": 5.0}, {"branch": 3, "at": "q = (1/7, 0, 1/7)", "equivalent_wavevectors": 8, "frequency_cm-1": 83, "speed_km_per_s": 6.7, "lifetime_ps": 6.4, "percent_of_heat": 4.3}, {"branch": 3, "at": "q = (0, 0, 1/7)", "equivalent_wavevectors": 2, "frequency_cm-1": 66, "speed_km_per_s": 8.0, "lifetime_ps": 12, "percent_of_heat": 3.5}, {"branch": 3, "at": "q = (1/7, 0, 0)", "equivalent_wavevectors": 4, "frequency_cm-1": 57, "speed_km_per_s": 7.3, "lifetime_ps": 6.4, "percent_of_heat": 2.8}, {"branch": 1, "at": "q = (1/7, 0, 1/7)", "equivalent_wavevectors": 8, "frequency_cm-1": 37, "speed_km_per_s": 3.0, "lifetime_ps": 18, "percent_of_heat": 2.4}, {"branch": 3, "at": "q = (1/7, 1/7, 1/7)", "equivalent_wavevectors": 8, "frequency_cm-1": 92, "speed_km_per_s": 5.8, "lifetime_ps": 5.0, "percent_of_heat": 2.2}, {"branch": 2, "at": "q = (1/7, 0, 1/7)", "equivalent_wavevectors": 8, "frequency_cm-1": 49, "speed_km_per_s": 4.1, "lifetime_ps": 7.6, "percent_of_heat": 1.9}], "heat_capacity_weighted_anharmonic_linewidth_percent_of_frequency": 4.6, "cubic_forces_at_classical_thermal_displacements_percent_of_harmonic": 17, "four_phonon_percent_of_heat_carrying_phonons_scattering": 11, "tunnelling_percent_of_conductivity": 15}, "ground_state": {"method": "r²SCAN", "program": "dft", "energy_above_hull_meV_per_atom": 42, "magnetic_order": "none"}, "notes_on_the_results": {"notes": ["The conductivity would be 10% higher without four-phonon scattering, and 1% higher in the relaxation-time approximation.", "Our own correction for the longest sound waves, which phono3py's mesh samples poorly, gives 13% of the conductivity.", "The grains' walls are taken to scatter every phonon. The conductivity in grains includes 0.77 W/(m K) of tunnelling, which was calculated again with the walls' scattering added to the modes' widths. The values by axis within one grain include tunnelling.", "Tunnelling isn't calculated again for the mean values without four-phonon scattering and with one isotope of each element, but is held at 0.77 W/(m K).", "By the fitted force constants, the lowest optical mode at Γ is 109 cm⁻¹, moving the atoms mostly perpendicular to c, with 58% of its kinetic energy on Ta, 28% on O (21% on O2) and 14% on Al; and the lowest mode of the waves that double the cell, at q = (1/2, 0, 1/2), is 59 cm⁻¹, moving the atoms mostly perpendicular to c, with 93% of its kinetic energy on Ta. A mode can be low because its atoms are heavy, so these shares needn't show which atom is held most loosely.", "At 600 K its phonons are strongly damped. Heat then also shifts their frequencies, which is left out, and can change the value by a third or more.", "A separate calculation of its harmonic spectrum, by frozen waves, found no imaginary mode at its own wavevectors.", "The remaining notes are on the crystal's structure and ground state.", "The crystal lies 42 meV per atom above another structure of this formula, a measured one (COD 9004254) in space group Pbcn."]}, "run_times": {"this_property": ["Drawing of randomly displaced supercells: 2 s on 4 vCPUs (Intel Xeon).", "r²SCAN single point, 48 runs: from 5 s to 16 s (both of those: 60 atoms, 2×2×2 k-mesh) on 16 vCPUs, summing to 7.2 min.", "r²SCAN single point, 74 runs: from 11 s (48 atoms, 4 k-points) to 43 s (48 atoms, 9 k-points) on 4 vCPUs (Intel Xeon), summing to 26 min.", "r²SCAN DFPT permittivity and Born charges with their ground state (12 atoms, 72 k-points, further k-points of its own for the field's response): 44 s on 4 vCPUs (Intel Xeon).", "phono3py and FourPhonon, phonon Boltzmann transport with three-phonon scattering and randomly sampled four-phonon processes, after a fit of force constants to given forces (12 atoms, 686 three-phonon q-points): 3.6 min on 16 vCPUs (AMD EPYC).", "Together these used 4.7 vCPU-hours."]}}